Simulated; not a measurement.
{"formula": "Pd6GaAl", "space_group": "Cmmm", "property": "optical response and colour of a metal", "method": {"name": "r²SCAN", "program": "dft", "known_error": "In our tests on 21 metals, its reflectance near 633 nm missed the measured one by 4 percentage points in the median, but by 19 to 28 in copper, TiN and AuAl₂, and in an earlier test by 38 in VN."}, "notes": ["The spectrum is that of independent particles, without local fields or spin–orbit coupling. The free electrons' damping isn't calculated, but taken as 0.1 eV. The transitions between bands are smeared by 0.1 eV, and their lifetimes, which would smooth peaks and dips, are left out.", "A reflectance is a flat surface's at normal incidence, and the colour is that of its mirror reflection in daylight. They and ε are means over polarisations. The film is free-standing and has that mean ε, and the sunlight is AM1.5G. The sphere is far smaller than the wavelength, and a value for a range is a mean over photon energy.", "The lowest plasmon is taken as the first energy at which ε₁ rises through zero with an ε₂ under 2, or under 5 if that zero is sharp."], "caution": "The crystal's structure or ground state is in some doubt; see the notes after the results.", "structure": {"cell": {"a": 7.556, "b": 7.62, "c": 4.077}, "sites": [["Pd", "4e", 0.25, 0.25, 0], ["Pd", "4h", 0.1937, 0, 0.5], ["Pd", "4j", 0, 0.3075, 0.5], ["Ga", "2a", 0, 0, 0], ["Al", "2b", 0.5, 0, 0]], "relaxed_in": "r²SCAN", "starting_structure": "a calculated one from the Alexandria database"}, "values": {"unscreened_plasma_energy_of_free_electrons_eV": 4.53, "least_unscreened_plasma_energy_over_polarisations_eV": 4.26, "polarisation_of_plasmon_and_onset": "none, as they are those of the mean ε", "lowest_plasmon_eV": null, "interband_onset_eV": null, "reflectance_percent": {"450 nm": 54, "550 nm": 58, "633 nm": 60, "650 nm": 61}, "permittivity_at_633_nm": {"ε1": -5.1, "ε2": 21}, "interband_ε2": {"0.5 eV": 34, "0.75 eV": 36, "1 eV": 42, "1.25 eV": 37, "1.5 eV": 32, "2 eV": 20, "3 eV": 12, "5 eV": 6.6}, "plasmonic_quality_−ε1/ε2_at_633_nm": 0.25, "colour_CIELAB": {"L*": 81, "a*": 0, "b*": 4, "C*": 4}, "sunlight_absorbed_by_an_opaque_piece_percent": 39, "daylight_through_a_10_nm_film_percent": 23, "width_of_hyperbolic_range_eV": 0.0, "absorption_of_a_small_sphere_in_water_um2_per_um3": {"400 to 700 nm": 17, "700 to 1350 nm": 4.2}, "mean_interband_ε2_from_800_to_2500_nm": 37}, "ground_state": {"method": "r²SCAN", "program": "dft", "energy_above_hull_meV_per_atom": 15, "magnetic_order": "none"}, "notes_on_the_results": {"notes": ["The free electrons' plasma energy is 4.53 eV (4.6 along a, 4.3 along b and 4.7 along c). The mean ε₁ first rises through zero at 0.80 eV, but with an ε₂ of 41 that is too damped to count as a plasmon. The mean ε has no plasmon up to 24 eV.", "Up to 8 eV, the mean ε₂ of the transitions between bands has a local peak of 42 at 1.0 eV. It is already over 1 at 0.3 eV, the lowest energy that is looked at, so no onset is given.", "At 633 nm, depending on the polarisation, it reflects 61% along a, 62% along b and 57% along c, a contrast of 4 points by the unrounded values.", "The absorption of a small sphere of it in water has no strong, clear peak between 0.5 and 5 eV, but rises to 69 μm² per μm³ by 5 eV. The sphere's plasmon needs ε₁ near −3.5 and a small ε₂.", "From 6.00 eV to 7.77 eV, ε₁ is negative for one polarisation and positive for another, and that is the widest of several such stretches. But to count as hyperbolic it has to be larger in size than ε₂ in both, and no such range is 0.05 eV wide. Within that stretch it comes nearest at 6.36 eV, where ε is 0.39 + 4.2i along a, 0.69 + 4.2i along b and −0.69 + 3.9i along c.", "The remaining notes are on the crystal's structure and ground state.", "Learned potentials relaxed some other structures of this formula and put them higher, and DFT didn't calculate them, so one may still be lower."]}, "run_times": {"this_property": ["r²SCAN single point with independent-particle optics (8 atoms, 512 k-points, 131 bands, k·p interpolation between the k-points): 2.4 min on 4 vCPUs (Intel Xeon)."]}}